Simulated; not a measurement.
{"formula": "CaCu2Ga2", "space_group": "I4/mmm", "property": "plasma frequency and Fermi velocity", "method": {"name": "r²SCAN", "program": "The DFT code and BoltzTraP2 26.3.1", "known_error": "In our tests on 28 metals, its plasma frequencies missed the measured ones by 13% in the median and were mostly too high, most of all in the magnets Fe and FeSn, at 1.7 and 2.6 times the measured."}, "notes": ["BoltzTraP2 interpolated the bands from 556 irreducible k-points. The sums over the Fermi surface are at 300 K, without spin–orbit coupling. The plasma frequency is Drude's, unscreened. All electrons are taken to have one mean free path λ, which isn't calculated. Correlations that make electrons heavier are left out."], "structure": {"cell": {"a": 4.227, "c": 9.855}, "sites": [["Ca", "2a", 0, 0, 0], ["Cu", "4d", 0, 0.5, 0.25], ["Ga", "4e", 0, 0, 0.3704]], "relaxed_in": "r²SCAN", "starting_structure": "a calculated one from the Alexandria database"}, "values": {"plasma_frequency_eV": 6.46, "rms_fermi_velocity_1e5_m_per_s": 7.84, "resistivity_times_mean_free_path_1e-16_ohm_m2": 9.84, "lowest_plasma_frequency_eV": 6.31, "highest_plasma_frequency_eV": 6.74, "resistivity_times_mean_free_path_along_best_axis_1e-16_ohm_m2": 9.69, "resistivity_times_mean_free_path_along_worst_axis_1e-16_ohm_m2": 10.1}, "ground_state": {"method": "r²SCAN", "program": "dft", "energy_above_hull_meV_per_atom": 28, "magnetic_order": "none"}, "notes_on_the_results": {"notes": ["The plasma frequency is 6.31 eV in the ab plane and 6.74 along c, with a root mean square of 6.46. On their own k-mesh, these sums have 0.46 states per eV and atom at the Fermi level.", "The resistivity times λ is 9.69 × 10⁻¹⁶ Ω m² in the ab plane and 10.1 along c, with a harmonic mean of 9.84."]}, "run_times": {"this_property": ["r²SCAN single point with band energies, 4 runs (5 atoms, 512 k-points): from 15 s (bands at 210 k-points) to 19 s (bands at 320 k-points) on 4 vCPUs (AMD EPYC), summing to 69 s.", "r²SCAN single point with band energies (5 atoms, 512 k-points, bands at 556 k-points): 7 s on 16 vCPUs (AMD EPYC).", "BoltzTraP2, band interpolation and Boltzmann transport, 3 runs (5 atoms, 4 bands): from 9 s (89 irreducible k-points) to 11 s (556 irreducible k-points) on 4 vCPUs (Intel Xeon), summing to 30 s.", "Together these used 8.5 vCPU-minutes."]}}